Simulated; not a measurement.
{"material": "GaN with Y on 16.7% of the cation sites, as a (0001) film at +2% biaxial strain", "wanted": "its permittivity, stiffness and piezoelectric constants", "series": ["GaN with 8 X on cation sites, in a cell of 48 formula units, as a film at +2% strain: the element X changes", "Wurtzites with 8 Y on cation sites, in a cell of 48 formula units, as a film at +2% strain: the host changes", "GaN with n Y on cation sites, in a cell of 48 formula units, as a film at +2% strain: the number n changes", "GaN with 8 Y on cation sites, in a cell of 48 formula units, as a film: the strain changes"], "method": "Plane-wave PAW DFT in our DFT code, at 0 K, in a neutral periodic cell of 48 formula units, Ga40Y8N48, with a smooth cutoff centred at 570 eV (510 in HSE06). Structures were searched with the learned potential PET-MAD, and relaxed on the forces of r²SCAN+rVV10. The cations are in one fixed quasi-random arrangement. The film is a bulk cell with no surfaces, whose plane is held at this strain from the same composition's stress-free wurtzite phase (positive is tensile). Its height is free. Values in r²SCAN, PBEsol and LDA are each relaxed again in that functional, on its own lattice. Gaps are between the last filled and the first empty level on four k-points that include Γ, after a search for lower electronic states, and HSE06's are on the r²SCAN+rVV10 structures. Optical permittivities and Born charges are by perturbation theory, on k-points that our DFT code refines. The ions' harmonic response, the stiffness and the Berry phases are by finite differences on a shifted 2×2×2 k-mesh.", "definitions": "Permittivities are relative and at fixed strain, stiffnesses are at fixed field, and piezoelectric constants are the proper ones. All are those of one domain, with no part from moving walls, hopping defects or a change of phase. Axis 3 is c, from a cation to the anion that it bonds along c, and the tensors are averaged about it. d33f = e33/C33 and e31f = e31 − e33·C13/C33 are a clamped film's, kt² = e33²/(e33² + ε₀·ε33·C33), and the sound speed is the longitudinal one at open circuit. Stiffnesses are the slopes of the stress in the strained state, and C13 is that of σ3. The effective polar frequency is that at which one vibration with all the Born charges' strength would give the ions' part of the permittivity. The shifts are means along axis 3, for a field or a strain along it, and linearity is tested only there. Coordinations are Hoppe's effective ones.", "known_errors": ["Mean errors of r²SCAN+rVV10 against measurements at room temperature, with marks that were set beforehand: undoped wurtzites' stiffness, 5% on 15 values (mark 10%); undoped wurtzites' piezoelectric constants, 17% on 6 values (mark 20%); undoped wurtzites' static permittivity, 8% on 5 values (mark 15%); d33 in wurtzite alloys other than AlScN, 57% on 4 values (mark 30%), which misses; their gain in d33, 37% on 6 changes with doping (mark 50%); wurtzites' optical permittivity, 12% on 11 values (mark 10%) and 37% on 5 changes with doping (mark 50%), which misses.", "For GaN alone, the sizes were off by these amounts: static permittivity +0 to +1% (2 values); stiffness −2 to +5% (5 values); optical permittivity +1% (1 value).", "Most alloys' measured values are films' or resonators', and laboratories differ by up to about half, so that error may not all be the method's. Strained films, GaN's piezoelectric constants and hosts other than AlN, GaN and ZnO weren't checked against measurements.", "Against denser k-meshes, in three alloys, the semilocal permittivities, stiffnesses and e33 moved by 0.2% at most, and the shears' e by under 2%.", "In 8 polar cells VASP, along our DFT code's patterns of shifts, differed on average by 12.6% in the ions' part of ε33, 1.2% in e33 and 0.3% in C33.", "In 12 nitride alloys, the standard deviation between two or three quasi-random arrangements was 0 to 8% in e33, 1 to 12% in d33f and 0 to 5% in ε33."], "phases": {"wurtzite": {"static_permittivity_33": {"r²SCAN+rVV10": 13.33, "r²SCAN": 13.42, "PBEsol": 14.23, "LDA": 13.72}, "static_permittivity_11": {"r²SCAN+rVV10": 11.22, "r²SCAN": 11.32, "PBEsol": 11.82, "LDA": 11.4}, "optical_permittivity_33": {"r²SCAN+rVV10": 5.89, "r²SCAN": 5.87, "PBEsol": 6.47, "LDA": 6.27}, "optical_permittivity_11": {"r²SCAN+rVV10": 5.9, "r²SCAN": 5.89, "PBEsol": 6.43, "LDA": 6.27}, "e33_C_per_m2": {"r²SCAN+rVV10": 1.73, "r²SCAN": 1.67, "PBEsol": 1.76, "LDA": 1.84}, "e31_C_per_m2": {"r²SCAN+rVV10": -0.44, "r²SCAN": -0.39, "PBEsol": -0.43, "LDA": -0.48}, "e15_C_per_m2": {"r²SCAN+rVV10": -0.23, "r²SCAN": -0.2, "PBEsol": -0.21, "LDA": -0.24}, "d33f_pm_per_V": {"r²SCAN+rVV10": 6.73, "r²SCAN": 6.54, "PBEsol": 7.37, "LDA": 7.2}, "e31f_C_per_m2": {"r²SCAN+rVV10": -1.13, "r²SCAN": -1.05, "PBEsol": -1.16, "LDA": -1.25}, "thickness_coupling_kt2_percent": {"r²SCAN+rVV10": 9.0, "r²SCAN": 8.4, "PBEsol": 9.4, "LDA": 9.8}, "C33_GPa": {"r²SCAN+rVV10": 257, "r²SCAN": 255, "PBEsol": 240, "LDA": 256}, "C11_GPa": {"r²SCAN+rVV10": 266, "r²SCAN": 263, "PBEsol": 253, "LDA": 269}, "C12_GPa": {"r²SCAN+rVV10": 114, "r²SCAN": 109, "PBEsol": 107, "LDA": 117}, "C13_GPa": {"r²SCAN+rVV10": 104, "r²SCAN": 101, "PBEsol": 100, "LDA": 108}, "C44_GPa": {"r²SCAN+rVV10": 83, "r²SCAN": 84, "PBEsol": 79, "LDA": 82}, "sound_speed_along_c_km_per_s": {"r²SCAN+rVV10": 7.01, "r²SCAN": 6.98, "PBEsol": 6.78, "LDA": 6.93}, "gap_eV": {"r²SCAN+rVV10": 2.04, "r²SCAN": 2.04, "PBEsol": 1.62, "LDA": 1.81, "HSE06": 2.86}, "lattice_constants_A": {"r²SCAN+rVV10": [3.35, 5.163], "r²SCAN": [3.358, 5.176], "PBEsol": [3.353, 5.165], "LDA": [3.322, 5.117]}, "what_explains_them_in_r²SCAN+rVV10": {"c_over_a": 1.541, "mean_u": 0.3896, "least_and_most_buckling_of_a_column_A": [0.23, 0.66], "volume_per_cation_site_A3": 25.09, "density_g_per_cm3": 5.753, "by_element": {"Ga": {"coordination": 4.0, "bond_A": 1.976, "bader_charge_e": 1.63, "born_charge_11_33_e": [2.7, 2.77], "shift_against_N_pm_per_MV_per_cm": 0.29, "shift_against_N_pm_per_percent_of_strain": 0.96}, "Y": {"coordination": 4.1, "bond_A": 2.237, "bader_charge_e": 2.01, "born_charge_11_33_e": [3.17, 3.57], "shift_against_N_pm_per_MV_per_cm": 0.6, "shift_against_N_pm_per_percent_of_strain": 2.85}, "N": {"coordination": 3.7, "bond_A": 1.996, "bader_charge_e": -1.69, "born_charge_11_33_e": [-2.78, -2.91]}}, "mean_stress_in_the_plane_GPa": 6.2, "effective_polar_frequency_11_33_per_cm": [493, 436], "ions'_part_of_the_permittivity_33": {"linear": 7.44, "between fields of ±1 MV/cm": 7.45}, "with_the_ions_clamped": {"e33_C_per_m2": -0.76, "C33_GPa": 367}, "ions'_part_of_e33_C_per_m2": {"linear": 2.49, "between strains of ±0.5%": 2.49}}}}, "changes": {"from": "GaN with Y on 16.7% of the cation sites, as a (0001) film at 0% biaxial strain", "the wurtzite phase's static permittivity along c": {"r²SCAN+rVV10": 0.78, "r²SCAN": 0.77, "PBEsol": 0.95, "LDA": 0.91, "methods_agree_on_the_sign": "yes"}, "the wurtzite phase's e33, in C/m²": {"r²SCAN+rVV10": 0.37, "r²SCAN": 0.38, "PBEsol": 0.41, "LDA": 0.41, "methods_agree_on_the_sign": "yes"}, "the wurtzite phase's d33 with its plane clamped, in pm/V": {"r²SCAN+rVV10": 1.93, "r²SCAN": 1.94, "PBEsol": 2.32, "LDA": 2.17, "methods_agree_on_the_sign": "yes"}, "the wurtzite phase's thickness coupling kt², in %": {"r²SCAN+rVV10": 3.5, "r²SCAN": 3.4, "PBEsol": 3.9, "LDA": 3.9, "methods_agree_on_the_sign": "yes"}, "the wurtzite phase's C33, in GPa": {"r²SCAN+rVV10": -26, "r²SCAN": -26, "PBEsol": -27, "LDA": -28, "methods_agree_on_the_sign": "yes"}}, "r²SCAN+rVV10_structure_of_the_wurtzite_phase": {"cell_A": [[10.05, 0.0, 0.0], [0.0, 11.605, 0.0], [0.0, 0.0, 10.325]], "fractional_positions": {"Ga": "0.0026 0.0009 0.0009; 0.1628 0.2469 0.9989; 0.9977 0.1621 0.2508; 0.1604 0.4078 0.2485; 0.9925 0.0001 0.5018; 0.1559 0.2501 0.5016; 0.9972 0.1669 0.7504; 0.1627 0.4105 0.7529; 0.0098 0.5048 0.9980; 0.1568 0.7565 0.0017; 0.0039 0.6752 0.2525; 0.1547 0.9237 0.2494; 0.9934 0.4985 0.5068; 0.1543 0.7569 0.5027; 0.9960 0.6682 0.7496; 0.1580 0.9222 0.7536; 0.3273 0.9995 0.0052; 0.4989 0.2517 0.0053; 0.3289 0.1746 0.2471; 0.5070 0.4008 0.2549; 0.5062 0.2425 0.4975; 0.3293 0.1582 0.7535; 0.3305 0.4892 0.0141; 0.4962 0.7537 0.9990; 0.5066 0.9259 0.2534; 0.5107 0.7538 0.5076; 0.4972 0.9189 0.7495; 0.8342 0.2501 0.9970; 0.6705 0.1592 0.2546; 0.6755 0.9971 0.5055; 0.8337 0.2503 0.5052; 0.6693 0.1654 0.7463; 0.8408 0.4201 0.7569; 0.6620 0.4983 0.0001; 0.8460 0.7510 0.9998; 0.8391 0.9206 0.2542; 0.6786 0.5009 0.5101; 0.8347 0.7494 0.5054; 0.6774 0.6731 0.7556; 0.8428 0.9142 0.7489", "Y": "0.3312 0.0031 0.4848; 0.5057 0.4046 0.7422; 0.3254 0.6732 0.2326; 0.3273 0.4916 0.4766; 0.3274 0.6707 0.7478; 0.6683 0.0010 0.9862; 0.8431 0.4128 0.2409; 0.6694 0.6732 0.2423", "N": "0.9975 0.0048 0.1902; 0.1585 0.2464 0.1881; 0.9950 0.1633 0.4426; 0.1337 0.4047 0.4351; 0.9975 0.0054 0.6914; 0.1633 0.2452 0.6937; 0.9981 0.1655 0.9399; 0.1670 0.4119 0.9446; 0.0256 0.5170 0.1844; 0.1468 0.7695 0.1870; 0.9970 0.6635 0.4439; 0.1421 0.9132 0.4364; 0.0029 0.5006 0.6979; 0.1428 0.7640 0.6910; 0.0034 0.6655 0.9382; 0.1649 0.9201 0.9446; 0.3301 0.0057 0.2036; 0.5037 0.2395 0.1945; 0.3290 0.1930 0.4343; 0.5270 0.4054 0.4509; 0.3263 0.9954 0.7006; 0.4972 0.2192 0.6834; 0.3321 0.1660 0.9459; 0.4941 0.4161 0.9567; 0.3351 0.4746 0.2124; 0.4989 0.7755 0.1831; 0.3321 0.6871 0.4607; 0.5224 0.9120 0.4426; 0.3178 0.4884 0.6904; 0.5203 0.7588 0.6962; 0.3273 0.6605 0.9751; 0.4779 0.9106 0.9369; 0.6720 0.9994 0.2018; 0.8327 0.2291 0.1853; 0.6726 0.1613 0.4457; 0.8338 0.4152 0.4567; 0.6729 0.9983 0.7031; 0.8333 0.2530 0.6955; 0.6649 0.1891 0.9334; 0.8388 0.4197 0.9525; 0.6512 0.4900 0.1863; 0.8533 0.7627 0.1873; 0.6706 0.6640 0.4576; 0.8344 0.9138 0.4459; 0.6874 0.5113 0.7007; 0.8373 0.7523 0.6944; 0.6692 0.6694 0.9514; 0.8553 0.9080 0.9360"}}, "run_times": ["one phase's search with PET-MAD, and its r²SCAN+rVV10 relaxations in our DFT code (96 atoms): 162 s on 4 vCPUs (AMD EPYC).", "one phase's search with PET-MAD, and its r²SCAN+rVV10 relaxations in our DFT code (96 atoms): 152 s on 8 vCPUs (AMD EPYC).", "one phase's r²SCAN+rVV10 relaxations in our DFT code as a clamped film, with starts and steps from PET-MAD (96 atoms): 322 s on 8 vCPUs (Intel Xeon).", "r²SCAN+rVV10 relaxations and responses to fields and strains, for 1 phase, in our DFT code (96 atoms): 14,860 s on 16 vCPUs (Intel Xeon).", "the phases relaxed again in r²SCAN, in our DFT code, with steps from PET-MAD (96 atoms): 215 s on 8 vCPUs (Intel Xeon).", "r²SCAN relaxations and responses to fields and strains, for 1 phase, in our DFT code (96 atoms): 2,804 s on 16 vCPUs (AMD EPYC).", "the phases relaxed again in PBEsol, in our DFT code, with steps from PET-MAD (96 atoms): 94 s on 8 vCPUs (Intel Xeon).", "PBEsol relaxations and responses to fields and strains, for 1 phase, in our DFT code (96 atoms): 4,884 s on 16 vCPUs (AMD EPYC 9755).", "the phases relaxed again in LDA, in our DFT code, with steps from PET-MAD (96 atoms): 79 s on 8 vCPUs (Intel Xeon).", "LDA relaxations and responses to fields and strains, for 1 phase, in our DFT code (96 atoms): 4,036 s on 16 vCPUs (Intel Xeon).", "HSE06 single points in our DFT code, with a search for lower electronic states (96 atoms): 13 s on one H100."]}